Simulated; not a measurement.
{"step": "Ru(CO)4* → Ru(CO)3* + CO*", "covered_by": "H*, 4 in the cell, or 3.9 a nm²", "face": "Ru(0001)", "about": "Part of a network of reactions for the thermal atomic layer deposition of Ru on itself. The slab was cut from the crystal at rev-vdW-DF2's lattice (a = 2.711, c = 4.276 Å), and is 6.4 Å thick, with its lowest 50% of atoms held. In rev-vdW-DF2's tests of this slab with Cl, CO and an adatom, a finer k-mesh than the energies' moved an energy of adsorption by up to 0.01 eV (0.5%), a wider cell (where the site was the same) by 0.01 eV (0.6%), and more held layers by 0.07 eV (3.3%), where the percentages are of those energies' mean size.", "method": "Plane-wave PAW DFT in our DFT code. rev-vdW-DF2 made the structures and vibrations, from starts that learned potentials proposed, and r²SCAN+rVV10, optB88-vdW and RPBE are single points on those structures. optB88-vdW is close kin to rev-vdW-DF2, so their agreement shows little. RPBE has no dispersion, so it binds large fragments too weakly, to the slab and to each other. A star marks what is adsorbed. Energies are electronic, with no zero-point energy unless they say so. PET-MAD ran with D3 dispersion. The slab is Ru64, with its lowest 32 atoms held, in a cell of 1.02 nm² by 25 Å, with a dipole correction. Its k-mesh is 2×2 shifted for structures and 3×3 shifted for energies, which are extrapolated from a Gaussian smearing of 0.2 eV. Each energy had a search for lower electronic states. rev-vdW-DF2's also tested for a magnet, and the other methods have spin only where it found one. In a bond or a structure the slab's atoms are marked (s) and the layer's (l), and z is from the slab's highest atom under the layer alone. Atoms count as bonded within 1.22 times the sum of their covalent radii plus 0.1 Å, and hollows of different stacking aren't told apart. Wavenumbers are with the slab held still, so by the reduced mass the stretch of a bond to one of its atoms is too low, by up to about half where that atom is much the lighter. The layer is held still too, so the stretch of a heavy atom's bond to one of its light atoms can be several times too low. The layer's copies are spectators, and whatever the equation names is added to them. Every structure has that same count, which stay whole on the slab but are arranged anew, and its energy is taken against the layer alone, as its own search arranged it, which needn't be the lowest way. What is added can squeeze the spectators into the rest of a small cell, which can cost more than on a wide face at this coverage. Only a metal atom that is added, bare or in a complex, may bond to spectators, and not if one of its ligands is their like. Any other bond to one counts as another species, and so as another step. Whether such a layer would form, or last at a process's temperature, isn't tested here. Each reactant and product is at its lowest found, in a cell of its own with the whole layer. But Ru(CO)4* was sought by landing the free molecule, so a lower form may lie behind a barrier. A path may pass through such a form, and the values still count from the given one.", "the_layer_alone_in_rev-vdW-DF2": {"copies_by_their_bonds": {"H to 3 Ru": 4}}, "search": "The learned potential PET-MAD began 18 scans and 40 guesses with the bonds half made, tried tops in 112 further arrangements of the spectators, and refined the lowest. DFT tried 3 of its lowest paths, and a lower one may exist. Moves between sites, of the spectators too, are taken to be faster than the step.", "known_errors": ["Against 15 barriers of small molecules on Ru, Rh, Ir and NiAl, derived from measurements (three are those of functionals that match molecular beams, one of them RPBE), the mean absolute error was 0.41 eV (46% of the mean size) in rev-vdW-DF2, 0.50 (55%) in r²SCAN+rVV10, 0.35 (39%) in optB88-vdW and 0.16 (18%) in RPBE. On average rev-vdW-DF2 put the 7 from the gas 0.56 eV (77%) too low, the 5 splittings on the surface 0.29 eV (31%) too low and the 3 recombinations 0.28 eV (22%) too high. In rev-vdW-DF2, 29 differences between them of over 0.2 eV (0.87 on average) were 58% off, and 86% had the right sign. So rev-vdW-DF2 missed our pass mark (0.2 eV and 25%, with differences under 50% off and 85% right in sign). RPBE met it. Trends between faces are barely tested. No measured case had a halogen, a precursor or a large ligand, or was on Mo or a silicide.", "In all 26 whole reactions that were checked against tabulated enthalpies (of metal halides, carbonyls and RuO₄), all four methods put the way from the gaseous precursor to the film too far uphill, by a mean 1.6 to 1.9 eV a molecule (47% to 57% of the mean size). Their spread doesn't show this error, and how it's shared among the steps is unknown.", "That check is of clean faces. Among spectators only two values were checked, water's binding among O on Ru and CO's barrier to burning among O on Rh (with 0.44 of a layer, against the measured 0.5), and the mean absolute error was 0.18 eV (20% of the mean size) in rev-vdW-DF2, 0.33 (37%) in r²SCAN+rVV10, 0.18 (21%) in optB88-vdW and 0.27 (30%) in RPBE. These are too few for a pass.", "A lower arrangement may exist. A fragment that is no step's reactant has seldom had such a start.", "Of 161 random states and tops on covered faces, a search twice as long from another seed found one lower by over 0.1 eV for 29 (18%), by 1.12 eV at most, and only a higher one for 25. It found one for 1 of the 2 that had none.", "In 14 random cases with no spin in the narrower cells, VASP's r²SCAN+rVV10 gave the saddles' heights over their two ends within 0.008 eV of this program's on average (1.0% of their mean size), and 0.04 eV at worst."], "outcome": "The top is a saddle that was converged on DFT's forces, with a negative curvature along its mode. DFT relaxations from its two sides gave the structures before and after it. Those could stop at 0.05 eV/Å, so either may be a shelf and no true minimum. The Ru–O distance is already 2.46 Å in the minimum before this saddle, which is past what counts as a bond. ", "top_above_the_reactants_eV": {"covered": {"rev-vdW-DF2": 0.31, "r²SCAN+rVV10": 0.4, "optB88-vdW": 0.16, "RPBE": -0.13, "range": "0.53 eV, 212% of their mean size (0.24 eV without RPBE)"}, "clean": {"rev-vdW-DF2": 0.24, "r²SCAN+rVV10": 0.36, "optB88-vdW": 0.1, "RPBE": -0.13}}, "top_above_the_free_molecule_eV": {"covered": {"rev-vdW-DF2": -3.81, "r²SCAN+rVV10": -4.34, "optB88-vdW": -3.68, "RPBE": -2.08, "range": "2.26 eV, 65% of their mean size (0.66 eV without RPBE)", "signs": "agree"}, "clean": {"rev-vdW-DF2": -3.94, "r²SCAN+rVV10": -4.5, "optB88-vdW": -3.81, "RPBE": -2.25}}, "rise_of_the_top_from_the_clean_face_eV": {"rev-vdW-DF2": 0.13, "r²SCAN+rVV10": 0.16, "optB88-vdW": 0.12, "RPBE": 0.17, "range": "0.05 eV, 34% of their mean size (0.04 eV without RPBE)", "signs": "agree"}, "entrance": "PET-MAD pressed the molecule through the layer onto the slab and lifted it off in several ways, and DFT relaxed only the highest point of the lowest one or two, with the height of its centre held and springs that keep its bonds from stretching far, which can raise it. A point whose layer then moved by over 0.8 Å is passed over, so the easiest way in may be lower. It lay 4.0 Å from the slab, and at -0.52 eV against the free molecule in rev-vdW-DF2. So no clear barrier over the gas was seen, but the potential may hide one further in. In rev-vdW-DF2 it takes 0.8 eV/Å to hold it there, so it's on a steep slope, and the top lies elsewhere.", "rates": {"about": "By transition-state theory, at kT/h over the highest in free energy of the top and the two sides, with no tunnelling, diffusion or count of equivalent paths. Where two fragments meet, a constant is per site, and is to be multiplied by both coverages. The adsorbate's atoms vibrate harmonically on a rigid slab, with imaginary modes and those under 50 cm⁻¹ raised to that, which understates the entropy of what is loosely bound. They leave out the layer's own vibrations and the entropy of its arrangements. The products apart have no energy here, so no rise to them is counted.", "°C": [200, 300, 400], "forward": {"rev-vdW-DF2_zero_point_change_to_the_top_eV": 0.02, "rev-vdW-DF2_prefactor_over_the_top_at_300_°C_per_s": "5.4e+13", "log10_rate_constant_per_s": {"rev-vdW-DF2": [10.2, 10.9, 11.3], "r²SCAN+rVV10": [9.3, 10.1, 10.6], "optB88-vdW": [11.8, 12.1, 12.4], "RPBE": [13.0, 13.1, 13.1], "range": [3.7, 3.0, 2.5], "range_without_RPBE": [2.5, 2.0, 1.8]}}, "from_the_gas": {"about": "Of an ideal gas that is trapped at every collision, and then either leaves or takes this step, on 15 sites a nm². It assumes a free way to where the path begins, which may be a ready hole in the layer, so the real chance may be orders of magnitude lower.", "collisions_per_site_and_s_at_10_Pa": [5500.0, 5000.0, 4600.0], "log10_chance_per_collision_if_the_way_in_is_free": {"rev-vdW-DF2": [0.0, 0.0, 0.0], "r²SCAN+rVV10": [0.0, 0.0, 0.0], "optB88-vdW": [0.0, 0.0, 0.0], "RPBE": [0.0, 0.0, 0.0], "range": [0.0, 0.0, 0.0], "range_without_RPBE": [0.0, 0.0, 0.0]}}}, "in_rev-vdW-DF2": {"apart": {"Ru(CO)4*": "Ru to 3 Ru; C to 3 Ru (×3); O to 1 Ru (×2)"}, "along_the_path": {"before": {"eV_against_the_top_on_the_structures_mesh": -0.02, "parting_Ru1–O3_Å": 2.46, "bonded": "Ru to 3 Ru; C to 3 Ru; C to 1 Ru"}, "top": {"eV_against_the_top_on_the_structures_mesh": 0.0, "parting_Ru1–O3_Å": 2.83, "bonded": "Ru to 3 Ru; C to 3 Ru; C to 1 Ru; O to 1 Ru"}, "after": {"eV_against_the_top_on_the_structures_mesh": -0.11, "parting_Ru1–O3_Å": 3.7, "bonded": "Ru to 3 Ru; C to 3 Ru (×2); O to 1 Ru"}}, "at_the_top": {"bonds_to_the_slab_Å": {"Ru1–Ru(s)": [2.68, 2.78, 2.86], "C2–Ru(s)": [2.05, 2.08, 2.17], "C6–Ru(s)": [2.04], "O7–Ru(s)": [2.32]}, "own_bonds_Å": {"C2–O3": 1.21, "Ru1–C4": 1.9, "C4–O5": 1.15, "Ru1–C6": 1.93, "C6–O7": 1.23, "Ru1–C8": 1.9, "C8–O9": 1.15}, "bader_charge_e": -0.75, "bader_charges_e": {"Ru1": 0.6, "C2": 0.52, "O3": -1.05, "C4": 0.95, "O5": -1.09, "C6": 0.57, "O7": -1.09, "C8": 0.94, "O9": -1.09}, "work_function_eV": {"the_layer_alone": 5.3, "with_it": 5.77}, "wavenumbers_cm-1": "25i 30 48 50 70 79 119 123 141 154 240 255 309 344 350 368 399 424 431 462 482 519 586 1513 1579 1970 2015", "to_the_nearest_spectators_Å": ["C6–H(l) 3.65", "O7–H(l) 3.65", "Ru1–H(l) 4.09"], "structure_Å": "Ru1 0.00 0.00 2.27; C2 1.59 -2.54 1.40; O3 1.33 -2.48 2.58; C4 1.11 0.40 3.76; O5 1.77 0.67 4.66; C6 -0.51 1.81 1.81; O7 -0.99 2.87 2.19; C8 -1.45 -0.58 3.35; O9 -2.37 -0.87 3.99; Ru(s) -1.21 -1.04 -0.01; Ru(s) 1.51 -0.96 0.05; Ru(s) 0.21 1.34 -0.04; Ru(s) 0.14 -3.39 0.03; Ru(s) 2.91 -3.36 0.06; Ru(s) -1.19 3.67 0.03; H(l) 2.89 2.90 1.07; H(l) 1.52 5.26 1.06; H(l) -3.88 0.57 1.08"}}, "notes": ["On the clean face, the Ru–O distance is already 2.52 Å in the minimum before the saddle, which is past what counts as a bond. ", "Where a top lies below the reactants or the products, the barrier is only the rise to the higher of those."], "doubts": ["Some of these results are doubtful; see the notes after them."], "notes_on_the_results": {"doubts": ["Ru(CO)4* has a ligand that touches its Ru only by another atom than the usual C, which is 2.73 Å away.", "In rev-vdW-DF2 1 of 5 starts of Ru(CO)4* didn't stay as they were. The lowest of those became Ru(CO)3* + CO*, 0.19 eV above the given state, which may be short-lived.", "Ru(CO)4* on the clean face has a ligand that touches its Ru only by another atom than the usual C, which is 2.64 Å away.", "In rev-vdW-DF2 1 of 5 starts of Ru(CO)4* on the clean face didn't stay as they were. The lowest of those became Ru(CO)3* + CO*, 0.22 eV above the given state, which may be short-lived.", "On PET-MAD 18 of 112 starts of Ru(CO)4* on the clean face broke up, so it may split as it lands. Its state is only the lowest that stayed whole."]}, "run_times": ["a search for a fragment's layers with the learned potential PET-MAD (88 atoms): 776 s on 16 vCPUs (AMD EPYC).", "anneals by molecular dynamics, and relaxations with a learned potential, and not DFT (68 atoms): 109 s on one shared H100.", "relaxations with a learned potential, and not DFT (68 atoms): 1 s on one shared H100.", "rev-vdW-DF2 relaxation of a slab in our DFT code, 5 runs (68 atoms): 25 to 34 s each on 16 vCPUs (AMD EPYC).", "rev-vdW-DF2 single point on a slab in our DFT code, with a search for lower electronic states, 4 runs (68 to 77 atoms): 20 to 594 s each on 16 vCPUs (AMD EPYC, Intel Xeon).", "a search for a fragment's poses with the learned potential PET-MAD (73 atoms): 1,491 s on 16 vCPUs (AMD EPYC).", "a search for a step's saddles with the learned potential PET-MAD, 2 runs (73 to 77 atoms): 1,505 to 2,584 s each on 16 vCPUs (AMD EPYC, Intel Xeon).", "a search for a fragment's poses among spectators with the learned potential PET-MAD (77 atoms): 1,497 s on 16 vCPUs (Intel Xeon).", "rev-vdW-DF2 search for a saddle and its ends in our DFT code, with the learned potential PET-MAD choosing the steps, 4 runs (77 atoms): 348 to 3,025 s each on 16 vCPUs (AMD EPYC, Intel Xeon).", "r²SCAN+rVV10 single point on a slab in our DFT code, with a search for lower electronic states, 2 runs (68 to 77 atoms): 286 to 412 s each on 16 vCPUs (Intel Xeon).", "optB88-vdW single point on a slab in our DFT code, with a search for lower electronic states, 2 runs (68 to 77 atoms): 38 to 91 s each on 16 vCPUs (AMD EPYC).", "RPBE single point on a slab in our DFT code, with a search for lower electronic states, 2 runs (68 to 77 atoms): 62 to 117 s each on 16 vCPUs (AMD EPYC, Intel Xeon).", "rev-vdW-DF2 force constants of an adsorbate by finite differences in our DFT code, 2 runs (77 atoms): 311 to 757 s each on 16 vCPUs (AMD EPYC)."]}